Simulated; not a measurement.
{"formula": "InCrBr4", "space_group": "Cccm", "property": "band gap", "method": {"name": "HSE06, without phonons or spin–orbit coupling", "program": "dft", "known_error": "In our tests HSE06 left no gap in two magnets that are measured to have one of about 1 eV or more."}, "notes": ["The calculation keeps the crystal's symmetry, so it could miss a gap that needs orbitals or charges to order, or atoms to pair.", "The remaining notes are on the crystal's structure and ground state.", "r²SCAN+U+rVV10 can choose the wrong magnetic order, or give one to a crystal that really has none."], "caution": "The crystal's structure or ground state is in some doubt; see the notes after the results.", "values": {"band_gap_eV": 0.0, "sizes_of_the_largest_moments_within_atomic_spheres_μB": {"Cr": 3.58}}, "structure": {"cell": {"a": 8.094, "b": 10.97, "c": 7.985}, "sites": [["In", "4e", 0.25, 0.25, 0], ["Cr", "4a", 0, 0, 0.25], ["Br", "8h", 0, 0.2342, 0.25], ["Br", "8l", 0.2341, 0.9915, 0]], "relaxed_in": "r²SCAN+U+rVV10 (U = 1 eV on Cr)", "starting_structure": "a calculated one from the Alexandria database"}, "ground_state": {"method": "r²SCAN+U+rVV10", "program": "dft", "energy_above_hull_meV_per_atom": 95, "band_gap_eV": 0.0, "magnetic_order": "ferromagnetic", "kind_of_order_is_decided_in_this_method": false}, "notes_on_the_results": {"notes": ["Neither spin has a gap at the Fermi level in HSE06.", "The remaining notes are on the crystal's structure and ground state.", "The crystal's relaxation moved far from the starting structure.", "The magnetic order is undecided, since the lowest states are too close to rank with confidence.", "The crystal comes out as a metal with its U, which suits insulators: a U favours moments, and an order of charges or orbitals that would open a gap can be missed."]}, "run_times": {"this_property": ["HSE06 single point with band energies (12 atoms, 48 k-points, bands at 7 k-points, spin-polarised): 83 s on 16 vCPUs (Intel Xeon).", "HSE06 single point with band energies (12 atoms, 48 k-points, bands at 7 k-points, spin-polarised): 54 s on 32 vCPUs (Intel Xeon).", "PBEsol+U single point, 2 runs (12 atoms, 8 k-points, spin-polarised): 10 to 13 s each on 4 vCPUs (Intel Xeon).", "PBEsol+U search for the lowest filling of the orbitals (12 atoms, 8 k-points, spin-polarised, light settings): 75 s on 4 vCPUs (Intel Xeon).", "Together these used 57 vCPU-minutes."]}}